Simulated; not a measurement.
{"formula": "BaRu2Sb2", "space_group": "I4/mmm", "property": "Bader charges", "method": {"name": "r²SCAN+rVV10, with Bader's analysis of the density", "program": "our DFT code", "known_error": "In our tests on over 100 crystals, our DFT code's and VASP's mean charges of an element differed by 0.01 e in the median, and by about 0.3 e at most, in perchlorates, where our DFT code's match a calculation with all the electrons."}, "notes": ["A Bader charge is not an oxidation state: in a salt it's usually smaller, and in an alloy it also counts how the atoms share the space.", "Our own script averages the atoms' charges, and gives any maximum of the density on a bond between two like atoms of a non-metal or metalloid to those atoms.", "Electrons between the atoms, as in an electride, count as an atom's unless the density has a maximum there.", "The values leave out spin–orbit coupling."], "structure": {"cell": {"a": 4.461, "c": 12.095}, "sites": [["Ba", "2a", 0, 0, 0], ["Ru", "4d", 0, 0.5, 0.25], ["Sb", "4e", 0, 0, 0.3565]], "relaxed_in": "r²SCAN+rVV10", "starting_structure": "a calculated one from the Materials Project"}, "values": {"mean_charges_e": {"Ba": 1.3, "Ru": -0.5, "Sb": -0.15}, "mean_basin_volumes_Å3": {"Ba": 26.4, "Ru": 20.9, "Sb": 26.0}}, "ground_state": {"method": "r²SCAN+rVV10", "program": "our DFT code", "energy_above_hull_meV_per_atom": 58, "magnetic_order": "none"}, "run_times": {"this_property": ["Our DFT code, r²SCAN+rVV10 single point with Bader charges (5 atoms, 800 k-points): 14 s on 4 vCPUs (AMD EPYC)."]}}